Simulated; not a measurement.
{"material": "amorphous SiO₂/largely crystalline HfO₂ with an oxide layer of Pm, at 3.6×10¹⁴ cations/cm²", "family": "thinner and thicker dipole layers between amorphous silica and largely crystalline hafnia", "design": {"dopant": "Pm", "codopant": null, "share": 50, "cations": 4}, "added_cations_1e14_per_cm2": {"Pm": 3.63}, "method": "Learned potentials made this structure. NEP89 quenched the two films, and PET-MAD relaxed them, and then, with every mass set to 25 u, melted the middle of the stack at 5000 K, held it at 3200 K for 4.5 ps, cooled it to 1400 K in 9 ps and then to 100 K, and relaxed it. r²SCAN in our DFT code at 500 eV (PAW, Γ point, dipole correction) then relaxed it for up to 12 steps, towards 0.12 eV/Å. Atoms tagged 0 stayed where the potentials put them, and those tagged 2 moved as one body. The undoped stacks' and crystalline oxides' values were calculated beforehand in our DFT code, with the same PAW files. A threshold shift is the vacuum step of a blank, which is the same stack with a layer of HfO₂, less this stack's. The learned potential is poor for open 4f shells, so it melted La in place of Pm, and only the DFT relaxation tells the two apart. There Pm is trivalent, with its 4f electrons held in the core, so their levels are left out of the gap. The blank's layer has as many cations as this one. What HSE06 adds to the blank is taken from a blank with eight. No cell was tested for whether bonds still join the silica to the hafnia.", "check_against_measurements": "At this dose the method failed its check. With La, Al and Y, mean shifts from the blank were 0.165 V off, where predicting no shift gives 0.166, though the three came out in the measured order. From the stack with no layer, which wasn't the check's zero, they were 0.05 V off. The measured values were interpolated or scaled from other doses, and the other elements and quantities are unchecked at this one. No measured shift was compared for Pm.", "limits": "There is no silicon channel, gate metal or fixed charge, and the layer was put at the interface by hand. The potentials have no explicit long-range electrostatics. PET-MAD's energies favour large dipoles more than r²SCAN's do, so it probably exaggerates differences between layers. The slab's free faces can set its gap. The melt's height is fixed by an assumed volume for each oxide, which the added thickness mostly repeats.", "note": "This is one small glass. Its step scatters from glass to glass by 0.6 to 1.2 V, depending on the layer, so only the mean of many is a prediction. A state's shares are as our DFT code divides it among the atoms, and another division would give other shares.", "caution": "Some of these results are doubtful; see the notes after them.", "zero_of_the_shifts": "The blank only adds HfO₂ to HfO₂, which should shift nothing, yet its vacuum step lies 0.21 ± 0.05 V from that of the stack with no layer, for an unknown cause. So the zero of these shifts is unsure by about that much, and those from the blank were mostly more negative than the measured ones.", "threshold_shift_of_all_cells_V": {"mean": -0.421, "standard_error": 0.082, "cells": 128, "mean_from_the_stack_with_no_layer": -0.207}, "r2SCAN": {"vacuum_step_hafnia_less_silica_eV": -1.91, "slab_gap_eV": 3.918, "highest_filled_state_shares": {"Si": 0.04, "O": 0.94, "Hf": 0.0, "Pm": 0.02}, "lowest_empty_state_shares": {"Si": 0.0, "O": 0.4, "Hf": 0.6, "Pm": 0.0}, "threshold_shift_V": 0.365, "largest_force_left_eV_per_angstrom": 0.098, "dopants": {"Pm": {"effective_coordination_number": 5.92, "oxygen_bond_angstrom": 2.389, "share_of_its_oxygens_on_Si": 0.55, "share_of_its_oxygens_on_Hf": 0.55}}, "Si_O_Si_bridges": 42, "oxygens_on_one_Si": 13, "O_O_bonds": 0}, "structure_from_the_learned_potentials": {"cell_angstrom": [10.5, 10.5, 28.0], "elements": "Si O Si Si Si O O O O Si O O Si O O O O O Si O O Si O O Si Si O Si O Si O O O O Si O O Si O Si O O O Si Si O Si Si Si O Si O O O Si O O O O O O O O Si O O O O O Si O O O Hf Hf Hf Hf Hf Hf O Hf O Hf O O O O O Hf Hf O O O O Hf O O O Hf O O O O O Hf O O O O Hf Hf Hf Hf O O O O O O O O Hf O Hf O O O Hf O O O O Hf O O O O Hf O Hf O O Hf O O O Pm O O O O Pm Pm Pm", "tags": "1111011000111011111000110010011000100100011110010011110001100100001101111212212111112121222112222111121212112122121122111121122111221122222212221111111111", "positions_angstrom": [[8.682, 9.365, 11.921], [10.268, 9.48, 12.279], [8.524, 7.444, 14.25], [2.426, 7.494, 9.528], [8.864, 7.868, 6.389], [9.886, 2.373, 12.049], [1.658, 6.552, 10.598], [5.533, 2.681, 6.726], [7.373, 4.471, 6.086], [2.384, 2.802, 8.942], [2.313, 10.482, 14.148], [9.273, 4.085, 10.256], [5.108, 6.379, 12.595], [10.433, 10.126, 8.617], [5.116, 10.329, 10.614], [9.131, 1.466, 9.813], [8.356, 8.759, 10.417], [3.265, 1.678, 9.746], [7.59, 7.707, 9.383], [9.747, 3.645, 5.438], [7.304, 3.575, 8.531], [9.928, 2.061, 5.818], [5.33, 6.417, 14.208], [8.562, 5.814, 14.22], [4.35, 5.27, 8.846], [6.373, 3.944, 7.237], [3.263, 8.712, 10.223], [0.784, 9.171, 7.605], [3.167, 4.187, 8.727], [2.067, 6.108, 12.133], [1.238, 4.874, 12.725], [6.188, 0.344, 5.708], [8.029, 0.079, 7.553], [1.421, 7.861, 8.291], [10.039, 2.686, 10.442], [2.064, 2.247, 7.479], [4.922, 0.519, 8.06], [5.759, 3.62, 11.217], [10.311, 8.581, 6.468], [8.949, 4.845, 6.219], [3.718, 6.763, 8.926], [1.874, 7.459, 13.015], [8.062, 8.211, 12.899], [8.426, 4.7, 9.051], [4.796, 1.1, 9.626], [1.906, 10.106, 6.922], [2.13, 1.106, 6.345], [8.347, 1.955, 12.6], [5.07, 1.144, 6.56], [5.334, 5.141, 7.578], [4.898, 8.718, 10.521], [5.199, 7.857, 11.875], [5.721, 2.301, 10.126], [7.825, 6.099, 9.647], [7.746, 10.481, 5.947], [3.649, 1.097, 5.762], [9.071, 6.394, 5.714], [5.206, 4.758, 10.109], [6.197, 5.207, 12.19], [9.815, 1.931, 7.447], [0.899, 1.515, 5.347], [8.072, 0.364, 12.278], [9.45, 4.824, 7.776], [9.256, 0.728, 8.386], [8.181, 7.773, 7.874], [7.981, 8.925, 5.508], [3.642, 5.793, 12.209], [8.485, 2.483, 14.148], [8.751, 1.072, 5.23], [3.089, 9.917, 15.496], [6.015, 8.126, 9.455], [1.032, 2.852, 9.868], [1.969, 9.012, 18.668], [6.984, 9.124, 22.341], [1.579, 7.412, 17.436], [8.734, 6.54, 21.242], [5.232, 1.288, 21.239], [3.539, 4.891, 18.593], [5.232, 6.537, 21.243], [7.128, 3.477, 16.869], [6.954, 4.956, 18.638], [7.0, 0.969, 17.143], [8.701, 2.222, 17.497], [7.221, 2.991, 12.003], [1.731, 10.419, 22.71], [1.619, 3.808, 18.672], [10.487, 5.131, 20.762], [1.638, 6.286, 19.14], [10.484, 9.126, 22.342], [1.732, 6.538, 21.246], [10.48, 10.38, 20.757], [5.242, 6.196, 19.112], [5.087, 2.601, 15.18], [3.481, 10.375, 20.755], [10.484, 3.874, 22.343], [6.984, 2.401, 20.951], [1.731, 2.724, 22.767], [8.697, 3.628, 18.942], [8.73, 7.345, 17.184], [5.11, 1.122, 19.031], [8.782, 6.25, 19.055], [8.734, 7.975, 22.768], [1.744, 1.085, 19.049], [5.232, 10.416, 22.712], [6.756, 10.205, 18.666], [10.484, 7.657, 20.951], [5.341, 3.759, 18.692], [5.019, 9.175, 18.197], [8.731, 10.417, 22.716], [3.475, 10.324, 18.675], [8.734, 1.289, 21.241], [3.484, 9.124, 22.34], [0.139, 10.253, 18.639], [1.733, 7.978, 22.77], [3.493, 3.204, 17.265], [10.034, 7.929, 14.699], [6.985, 10.374, 20.756], [3.482, 7.65, 20.954], [7.11, 6.053, 17.003], [7.718, 8.63, 18.224], [2.106, 8.623, 15.787], [5.4, 2.397, 17.156], [10.483, 2.408, 20.948], [1.597, 2.425, 17.131], [0.02, 6.131, 16.997], [6.984, 7.651, 20.952], [8.73, 5.166, 22.713], [0.952, 8.917, 13.761], [8.761, 0.808, 19.078], [10.296, 8.635, 17.558], [5.233, 2.724, 22.766], [3.479, 5.123, 20.76], [10.401, 4.849, 18.627], [10.227, 3.518, 16.893], [6.981, 5.125, 20.758], [3.482, 2.401, 20.952], [5.231, 5.166, 22.715], [3.482, 3.873, 22.343], [8.735, 2.725, 22.769], [1.73, 1.29, 21.238], [4.677, 3.18, 12.36], [5.233, 7.976, 22.766], [6.983, 3.872, 22.341], [1.733, 5.167, 22.722], [7.673, 8.006, 15.512], [1.658, 2.885, 15.164], [6.624, 4.201, 14.303], [10.444, 1.022, 17.109], [2.986, 0.555, 16.724], [3.279, 6.263, 17.108], [4.597, 9.518, 15.3], [3.331, 2.232, 13.727], [5.337, 7.552, 16.32], [10.353, 4.134, 14.354]]}, "structure_after_r2SCAN": {"cell_angstrom": [10.5, 10.5, 28.0], "elements": "Si O Si Si Si O O O O Si O O Si O O O O O Si O O Si O O Si Si O Si O Si O O O O Si O O Si O Si O O O Si Si O Si Si Si O Si O O O Si O O O O O O O O Si O O O O O Si O O O Hf Hf Hf Hf Hf Hf O Hf O Hf O O O O O Hf Hf O O O O Hf O O O Hf O O O O O Hf O O O O Hf Hf Hf Hf O O O O O O O O Hf O Hf O O O Hf O O O O Hf O O O O Hf O Hf O O Hf O O O Pm O O O O Pm Pm Pm", "tags": "1111011000111011111000110010011000100100011110010011110001100100001101111212212111112121222112222111121212112122121122111121122111221122222212221111111111", "positions_angstrom": [[8.604, 9.355, 11.751], [10.194, 9.465, 12.051], [8.36, 7.273, 13.903], [2.383, 7.432, 9.522], [8.864, 7.868, 6.389], [9.779, 2.38, 12.082], [1.526, 6.437, 10.477], [5.533, 2.681, 6.726], [7.373, 4.471, 6.086], [2.384, 2.802, 8.942], [2.267, 10.421, 13.745], [9.264, 4.09, 10.259], [4.979, 6.271, 12.486], [10.433, 10.126, 8.617], [5.043, 10.273, 10.602], [9.119, 1.463, 9.819], [8.289, 8.874, 10.225], [3.261, 1.677, 9.761], [7.532, 7.703, 9.344], [9.747, 3.645, 5.438], [7.304, 3.575, 8.531], [9.928, 2.061, 5.818], [4.996, 6.114, 14.106], [8.386, 5.644, 13.898], [4.35, 5.27, 8.846], [6.373, 3.944, 7.237], [3.18, 8.631, 10.296], [0.784, 9.171, 7.605], [3.167, 4.187, 8.727], [1.978, 5.943, 11.986], [1.258, 4.638, 12.596], [6.188, 0.344, 5.708], [8.029, 0.079, 7.553], [1.421, 7.861, 8.291], [10.01, 2.683, 10.455], [2.064, 2.247, 7.479], [4.922, 0.519, 8.06], [5.729, 3.592, 11.161], [10.311, 8.581, 6.468], [8.949, 4.845, 6.219], [3.718, 6.763, 8.926], [1.75, 7.264, 12.908], [7.974, 8.101, 12.573], [8.418, 4.712, 9.047], [4.785, 1.06, 9.623], [1.906, 10.106, 6.922], [2.13, 1.106, 6.345], [8.23, 1.886, 12.604], [5.07, 1.144, 6.56], [5.334, 5.141, 7.578], [4.829, 8.656, 10.545], [5.129, 7.802, 11.905], [5.74, 2.24, 10.109], [7.821, 6.11, 9.644], [7.746, 10.481, 5.947], [3.649, 1.097, 5.762], [9.071, 6.394, 5.714], [5.254, 4.696, 10.025], [6.148, 5.184, 12.1], [9.815, 1.931, 7.447], [0.899, 1.515, 5.347], [7.987, 0.318, 12.234], [9.45, 4.824, 7.776], [9.256, 0.728, 8.386], [8.181, 7.773, 7.874], [7.981, 8.925, 5.508], [3.568, 5.738, 11.888], [8.293, 2.344, 14.186], [8.751, 1.072, 5.23], [2.939, 9.828, 15.124], [5.947, 8.066, 9.474], [1.027, 2.825, 9.903], [1.47, 8.822, 18.242], [6.494, 8.91, 21.866], [1.113, 7.257, 16.97], [8.244, 6.325, 20.767], [4.742, 1.074, 20.765], [3.06, 4.747, 18.123], [4.742, 6.323, 20.768], [6.588, 3.227, 16.455], [6.493, 4.649, 18.164], [6.492, 0.737, 16.652], [8.223, 1.978, 16.874], [7.161, 2.966, 12.009], [1.241, 10.204, 22.236], [1.15, 3.608, 18.281], [9.997, 4.917, 20.288], [1.172, 6.108, 18.658], [9.994, 8.912, 21.867], [1.242, 6.324, 20.772], [9.99, 10.166, 20.283], [4.777, 6.002, 18.59], [4.591, 2.43, 14.794], [2.991, 10.161, 20.281], [9.993, 3.66, 21.869], [6.494, 2.187, 20.477], [1.241, 2.51, 22.292], [8.234, 3.362, 18.398], [8.274, 7.098, 16.779], [4.642, 0.895, 18.602], [8.299, 5.998, 18.612], [8.244, 7.761, 22.294], [1.28, 0.89, 18.568], [4.742, 10.202, 22.238], [6.287, 9.998, 18.187], [9.994, 7.442, 20.477], [4.832, 3.531, 18.288], [4.531, 8.928, 17.845], [8.241, 10.203, 22.242], [3.011, 10.078, 18.244], [8.244, 1.074, 20.767], [2.993, 8.91, 21.865], [-0.336, 10.076, 18.162], [1.243, 7.764, 22.296], [3.003, 3.152, 16.803], [9.864, 7.788, 14.358], [6.495, 10.16, 20.281], [2.992, 7.436, 20.48], [6.688, 5.739, 16.516], [7.084, 8.331, 17.717], [1.756, 8.703, 15.494], [4.828, 2.152, 16.74], [9.992, 2.194, 20.474], [1.163, 2.246, 16.726], [-0.409, 5.911, 16.537], [6.494, 7.437, 20.478], [8.24, 4.952, 22.239], [0.831, 8.8, 13.51], [8.279, 0.583, 18.544], [9.782, 8.412, 17.189], [4.743, 2.51, 22.291], [2.989, 4.909, 20.285], [9.932, 4.619, 18.158], [9.827, 3.324, 16.442], [6.49, 4.911, 20.283], [2.992, 2.187, 20.478], [4.741, 4.951, 22.241], [2.992, 3.658, 21.869], [8.244, 2.511, 22.294], [1.24, 1.076, 20.763], [4.62, 3.208, 12.28], [4.743, 7.761, 22.292], [6.493, 3.658, 21.867], [1.243, 4.953, 22.248], [7.386, 7.781, 15.096], [1.282, 2.661, 14.775], [6.268, 4.047, 14.135], [10.023, 0.799, 16.6], [2.861, 0.494, 16.337], [2.833, 6.176, 16.643], [4.357, 9.177, 15.03], [2.937, 2.249, 13.296], [4.969, 7.286, 16.141], [10.092, 4.043, 14.089]]}, "notes_on_the_results": {"known_limit": "Where our DFT code holds a lanthanide's 4f shell in the core, it uses pslibrary's PAW files with an added f projector. That projector was set by agreement with VASP, so a repeat in VASP isn't wholly independent. "}, "run_times": ["melt and quench of 2 cells with the learned potential PET-MAD, 64 runs (154 atoms): 2,827 to 5,290 s each on 4 vCPUs (AMD EPYC).", "r²SCAN relaxation in our DFT code, 128 runs (154 atoms): 116 to 854 s each on 16 vCPUs (AMD EPYC, Intel Xeon).", "HSE06 single point in our DFT code, 4 runs (154 atoms): 492 to 603 s each on 16 vCPUs (AMD EPYC)."]}